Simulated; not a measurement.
{"formula": "Zr6RhPd", "space_group": "R-3", "property": "optical response and colour of a metal", "method": {"name": "r²SCAN", "program": "dft", "known_error": "In our tests on 21 metals, its reflectance near 633 nm missed the measured one by 4 percentage points in the median, but by 19 to 28 in copper, TiN and AuAl₂, and in an earlier test by 38 in VN."}, "notes": ["The spectrum is that of independent particles, without local fields or spin–orbit coupling. The free electrons' damping isn't calculated, but taken as 0.1 eV. The transitions between bands are smeared by 0.1 eV, and their lifetimes, which would smooth peaks and dips, are left out.", "A reflectance is a flat surface's at normal incidence, and the colour is that of its mirror reflection in daylight. They and ε are means over polarisations. The film is free-standing and has that mean ε, and the sunlight is AM1.5G. The sphere is far smaller than the wavelength, and a value for a range is a mean over photon energy.", "The lowest plasmon is taken as the first energy at which ε₁ rises through zero with an ε₂ under 2, or under 5 if that zero is sharp. The strongest peak of energy loss can lie far higher. Over 8 eV ε₁ often grazes zero, so the plasmon can be many eV wide, and another zero could have counted. Its energy hasn't been tested against measurement."], "structure": {"cell": {"a": 7.935, "c": 8.949}, "sites": [["Zr", "18f", 0.0078, 0.2409, 0.2393], ["Rh", "3a", 0, 0, 0], ["Pd", "3b", 0, 0, 0.5]], "relaxed_in": "r²SCAN", "starting_structure": "a calculated one from the Alexandria database"}, "values": {"unscreened_plasma_energy_of_free_electrons_eV": 3.27, "polarisation_of_plasmon_and_onset": "none, as they are those of the mean ε", "lowest_plasmon_eV": 15.61, "interband_onset_eV": null, "reflectance_percent": {"450 nm": 59, "550 nm": 66, "633 nm": 65, "650 nm": 65}, "permittivity_at_633_nm": {"ε1": -8.6, "ε2": 28}, "interband_ε2": {"0.5 eV": 105, "0.75 eV": 68, "1 eV": 51, "1.25 eV": 43, "1.5 eV": 36, "2 eV": 27, "3 eV": 12, "5 eV": 10}, "plasmonic_quality_−ε1/ε2_at_633_nm": 0.3, "colour_CIELAB": {"L*": 85, "a*": -3, "b*": 5, "C*": 6}, "sunlight_absorbed_by_an_opaque_piece_percent": 34, "daylight_through_a_10_nm_film_percent": 17, "width_of_hyperbolic_range_eV": 0.0, "absorption_of_a_small_sphere_in_water_um2_per_um3": {"400 to 700 nm": 15, "700 to 1350 nm": 3.6}, "mean_interband_ε2_from_800_to_2500_nm": 57}, "ground_state": {"method": "r²SCAN", "program": "dft", "energy_above_hull_meV_per_atom": 95, "magnetic_order": "none"}, "notes_on_the_results": {"notes": ["The free electrons' plasma energy is 3.27 eV (3.2 across c and 3.3 along c). With the transitions between bands, the lowest plasmon lies at 15.61 eV, where the mean ε₁ rises through zero and ε₂, with the free electrons' part, is 0.98.", "The mean ε₂ of the transitions between bands is already over 1 at 0.3 eV, the lowest energy that is looked at, so no onset is given. A clear window, in which it stays under 1 just above the plasmon, is looked for only where the plasmon lies under 5 eV.", "The absorption of a small sphere of it in water has no strong, clear peak between 0.5 and 5 eV, but rises to 53 μm² per μm³ by 5 eV. The sphere's plasmon needs ε₁ near −3.5 and a small ε₂.", "From 1.21 eV to 1.46 eV, ε₁ is negative for one polarisation and positive for another. But to count as hyperbolic it has to be larger in size than ε₂ in both, and no such range is 0.05 eV wide. Within that stretch it comes nearest at 1.36 eV, where ε is −13 + 40i across c and 1.8 + 41i along c.", "The remaining notes are on the crystal's structure and ground state.", "The crystal's relaxation began in space group P-1 with 8 atoms in the primitive cell, and ended within 0.03 Å of the higher symmetry of space group R-3."]}, "run_times": {"this_property": ["r²SCAN single point with independent-particle optics (8 atoms, 384 k-points, 144 bands, k·p interpolation between the k-points): 73 s on 16 vCPUs (AMD EPYC)."]}}